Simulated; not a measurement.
{"series": "dissociative adsorption, as the site's atoms change (reaction: Ge₂H₆(g) → Ge₂H₅* + H*; crystal: Ge; face: (001)-2×1; cover of the other sites: H; site: the two atoms of one dimer)", "what_changes": "the site's atoms", "about": "These values are gathered from the members' own records, and the series may have further members that aren't given here. A pair of members is compared in the methods that have both. The methods disagree on it if two put it in opposite orders, each by more than any stated margin, and it's otherwise too close to tell if one is within that margin. Signs are counted likewise. A percentage is null where the mean size is within the margin. Agreement between methods doesn't show that they're right.", "quantities": [{"quantity": "the barrier from the lowest earlier minimum on the surface to the saddle, in eV"}, {"quantity": "the largest rise on the whole way from the reactants to the products, any desorption included, in eV"}, {"quantity": "the saddle's energy from the gas, in eV"}, {"quantity": "the adsorption energy, in eV", "methods_and_checks": ["Plane-wave PAW DFT on slabs in the DFT code, with no zero-point terms. A learned potential proposed the structures, r²SCAN+rVV10 converged them, and any other method is a single point on those. This sort of step missed our check against measurements. Against 3 measured activation energies of hydrides' and HCl's sticking on Si(001) and Ge(001), with zero-point terms added and the lowest of our mechanisms for each, r²SCAN+rVV10 was off by 0.33 eV on average (98% of their mean size), and too low in each. On the same structures the error was 0.26 eV (77%) in HSE06-D3(BJ), 0.21 eV (62%) in rev-vdW-DF2, 0.19 eV (57%) in RPBE. An apparent activation energy of sticking is only a rough measure of the saddle's energy from the gas. RPBE has no dispersion term, so can put a state that dispersion binds, as it does a large adsorbed molecule, far too high. The methods' agreement is therefore also counted without it. A value “on a cluster” is a hybrid's on the slab, corrected to the named method on a cluster that is cut from it, and so isn't independent of that hybrid's."], "members": [{"member": "at the two atoms of one dimer (bare Ge and bare Ge)", "r²SCAN+rVV10": -0.54, "HSE06-D3(BJ)": -0.73, "rev-vdW-DF2": -0.48, "RPBE": 0.24, "ωB97M-V on a cluster": -0.67}, {"member": "at the two atoms of one dimer (bare Ge and bare Sn)", "note": "Its reaction energy is for the product in which Ge₂H₅ goes to the Sn atom and H to the Ge atom, and its other values are for a path on which Ge₂H₅ goes to the Ge atom and H to the Sn atom.", "r²SCAN+rVV10": -0.57, "HSE06-D3(BJ)": -0.75, "rev-vdW-DF2": -0.48, "RPBE": 0.26, "ωB97M-V on a cluster": -0.67}], "agreement": {"margin": 0.03, "all methods but RPBE and ωB97M-V on a cluster": {"on_each_member's_sign": {"agree": 2, "disagree": 0}, "on_each_pair's_order": {"agree": 0, "disagree": 0, "too_close_to_tell": 1}}, "all methods": {"on_each_member's_sign": {"agree": 0, "disagree": 2}, "on_each_pair's_order": {"agree": 0, "disagree": 0, "too_close_to_tell": 1}}, "HSE06-D3(BJ) against r²SCAN+rVV10": {"on_each_member's_sign": {"agree": 2, "disagree": 0}, "on_each_pair's_order": {"agree": 0, "disagree": 0, "too_close_to_tell": 1}, "mean_difference": -0.185, "mean_absolute_difference_as_percent_of_the_mean_size": 33.3, "mean_absolute_difference_in_changes_between_members_as_percent_of_their_mean_size": null}, "rev-vdW-DF2 against r²SCAN+rVV10": {"on_each_member's_sign": {"agree": 2, "disagree": 0}, "on_each_pair's_order": {"agree": 0, "disagree": 0, "too_close_to_tell": 1}, "mean_difference": 0.075, "mean_absolute_difference_as_percent_of_the_mean_size": 13.5, "mean_absolute_difference_in_changes_between_members_as_percent_of_their_mean_size": null}, "RPBE against r²SCAN+rVV10": {"on_each_member's_sign": {"agree": 0, "disagree": 2}, "on_each_pair's_order": {"agree": 0, "disagree": 0, "too_close_to_tell": 1}, "mean_difference": 0.805, "mean_absolute_difference_as_percent_of_the_mean_size": 145.0, "mean_absolute_difference_in_changes_between_members_as_percent_of_their_mean_size": null}, "ωB97M-V on a cluster against r²SCAN+rVV10": {"on_each_member's_sign": {"agree": 2, "disagree": 0}, "on_each_pair's_order": {"agree": 0, "disagree": 0, "too_close_to_tell": 1}, "mean_difference": -0.115, "mean_absolute_difference_as_percent_of_the_mean_size": 20.7, "mean_absolute_difference_in_changes_between_members_as_percent_of_their_mean_size": null}}}, {"quantity": "the reaction energy, in eV", "methods_and_checks": ["Plane-wave PAW DFT on slabs in the DFT code, with no zero-point terms. A learned potential proposed the structures, r²SCAN+rVV10 converged them, and any other method is a single point on those. This sort of step missed our check against measurements. Against 3 measured activation energies of hydrides' and HCl's sticking on Si(001) and Ge(001), with zero-point terms added and the lowest of our mechanisms for each, r²SCAN+rVV10 was off by 0.33 eV on average (98% of their mean size), and too low in each. On the same structures the error was 0.26 eV (77%) in HSE06-D3(BJ), 0.21 eV (62%) in rev-vdW-DF2, 0.19 eV (57%) in RPBE. An apparent activation energy of sticking is only a rough measure of the saddle's energy from the gas. RPBE has no dispersion term, so can put a state that dispersion binds, as it does a large adsorbed molecule, far too high. The methods' agreement is therefore also counted without it. A value “on a cluster” is a hybrid's on the slab, corrected to the named method on a cluster that is cut from it, and so isn't independent of that hybrid's."], "members": [{"member": "at the two atoms of one dimer (bare Ge and bare Ge)", "r²SCAN+rVV10": -2.02, "HSE06-D3(BJ)": -2.2, "rev-vdW-DF2": -1.62, "RPBE": -0.97, "ωB97M-V on a cluster": -2.17}, {"member": "at the two atoms of one dimer (bare Ge and bare Sn)", "note": "Its reaction energy is for the product in which Ge₂H₅ goes to the Sn atom and H to the Ge atom, and its other values are for a path on which Ge₂H₅ goes to the Ge atom and H to the Sn atom.", "r²SCAN+rVV10": -1.77, "HSE06-D3(BJ)": -1.95, "rev-vdW-DF2": -1.35, "RPBE": -0.74}], "agreement": {"margin": 0.03, "all methods but RPBE and ωB97M-V on a cluster": {"on_each_member's_sign": {"agree": 2, "disagree": 0}, "on_each_pair's_order": {"agree": 1, "disagree": 0}}, "all methods": {"on_each_member's_sign": {"agree": 2, "disagree": 0}, "on_each_pair's_order": {"agree": 1, "disagree": 0}}, "HSE06-D3(BJ) against r²SCAN+rVV10": {"on_each_member's_sign": {"agree": 2, "disagree": 0}, "on_each_pair's_order": {"agree": 1, "disagree": 0}, "mean_difference": -0.18, "mean_absolute_difference_as_percent_of_the_mean_size": 9.5, "mean_absolute_difference_in_changes_between_members_as_percent_of_their_mean_size": 0.0}, "rev-vdW-DF2 against r²SCAN+rVV10": {"on_each_member's_sign": {"agree": 2, "disagree": 0}, "on_each_pair's_order": {"agree": 1, "disagree": 0}, "mean_difference": 0.41, "mean_absolute_difference_as_percent_of_the_mean_size": 21.6, "mean_absolute_difference_in_changes_between_members_as_percent_of_their_mean_size": 8.0}, "RPBE against r²SCAN+rVV10": {"on_each_member's_sign": {"agree": 2, "disagree": 0}, "on_each_pair's_order": {"agree": 1, "disagree": 0}, "mean_difference": 1.04, "mean_absolute_difference_as_percent_of_the_mean_size": 54.9, "mean_absolute_difference_in_changes_between_members_as_percent_of_their_mean_size": 8.0}}}]}